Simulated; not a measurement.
{"formula": "CaPd2Ag", "space_group": "P4/mmm", "property": "relaxed structure and formation energy", "method": {"name": "r²SCAN", "program": "dft", "known_error": "On alloys and other crystals with few anions or none in our tests, it missed measured formation enthalpies by 0.05 eV per atom and volumes by 1.5% on average. Its competing phases and elements may have used any of our builds. Put on one zero, their energies agreed within 0.13 meV per atom in nine of ten, but about one magnetic run in fifty ended in another state."}, "notes": ["A learned potential took the relaxation's first steps, and DFT finished it. No distortion of lower symmetry was looked for, except any that an order of spins or orbitals brings, so the crystal may be unstable against one.", "The hull is built from a list of measured and predicted phases of these elements, in the same method. Most of those were relaxed by a learned potential and then loosely by DFT, which in a few left the potential's cell as it was.", "In our tests the cohesive energies of 22 transition metals missed by 0.4 eV per atom on average, and a compound carries its elements' errors in proportion.", "The states at the Fermi level are averaged over about 0.1 eV.", "The formation energy is relative to fcc Ca, fcc Pd (ferromagnetic in r²SCAN, unlike the real metal; the moments lower that metal by about 10 meV per Pd atom) and fcc Ag.", "Our list of phases has no other structure of this formula, so none was compared."], "values": {"formation_energy_eV_per_atom": -0.499, "energy_above_hull_meV_per_atom": 38, "cohesive_energy_eV_per_atom": 3.79, "band_gap_eV": 0.0, "states_at_fermi_level_per_eV_per_atom": 0.27, "unenhanced_sommerfeld_coefficient_mJ_per_K2_per_mol_of_atoms": 0.64, "density_g_per_cm3": 8.44, "volume_Å3_per_atom": 17.74, "magnetic_order": "none", "dimensions_of_bonding": 3, "is_polar": false, "nearest_neighbours_Å": {"Ca–Pd": 2.89, "Pd–Ag": 2.89}, "neighbours": {"Ca": "8 Pd at 2.89 Å and 4 Ag at 3.01 Å [cuboctahedron]", "Pd": "4 Ca at 2.89 Å, 4 Ag at 2.89 Å and 4 Pd at 3.01 Å [cuboctahedron]", "Ag": "8 Pd at 2.89 Å and 4 Ca at 3.01 Å [cuboctahedron]"}, "shortest_distances_of_other_pairs_Å": {"Ca–Ca": 3.92, "Ag–Ag": 3.92}, "lowest_mixture_of_other_formulas": [{"formula": "CaPd2", "space_group": "Fd-3m", "share_of_atoms": 0.75, "formation_energy_eV_per_atom": -0.716, "structure_is_from": "the Materials Project"}, {"formula": "Ag", "share_of_atoms": 0.25}], "energy_above_that_mixture_meV_per_atom": 38}, "structure": {"cell": {"a": 4.254, "c": 3.92}, "sites": [["Ca", "1a", 0, 0, 0], ["Pd", "2e", 0, 0.5, 0.5], ["Ag", "1c", 0.5, 0.5, 0]], "relaxed_in": "r²SCAN", "before_relaxation": {"source": "a calculated one from the Alexandria database", "space_group": "P4/mmm", "cell": {"a": 4.297, "c": 3.962}, "sites": [["Ca", "1a", 0, 0, 0], ["Pd", "2e", 0, 0.5, 0.5], ["Ag", "1c", 0.5, 0.5, 0]]}}, "notes_on_the_results": {"notes": ["No lower state came from starting with parallel spins."]}, "run_times": {"relaxation_and_ground_state": ["The learned potential PET-MAD, first guess at the structure, which DFT may not use (4 atoms): 18 s on 4 vCPUs (AMD EPYC).", "r²SCAN single point, 4 runs (4 atoms): from 6 s (128 k-points, spin-polarised) to 7 s (432 k-points, spin-polarised, light settings) on 4 vCPUs (AMD EPYC), summing to 27 s.", "r²SCAN relaxation (4 atoms, 504 k-points, 4 steps): 6 s on 4 vCPUs (AMD EPYC).", "r²SCAN relaxation (4 atoms, 2,904 k-points, 4 steps): 11 s on 16 vCPUs (AMD EPYC).", "r²SCAN single point with band energies (4 atoms, 600 k-points, bands at 283 k-points): 9 s on 4 vCPUs (AMD EPYC).", "Together these used 6.9 vCPU-minutes."]}}